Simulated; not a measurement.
{"material": "LiRhAl2", "structure_type": "space group Fm-3m", "space_group": "Fm-3m (225)", "method": "Plane-wave PAW DFT, on a perfect, fully ordered crystal. r²SCAN, PBEsol and RPBE each relaxed it at 0 K within its space group, and searched its primitive cell for a lower electronic or magnetic state. Each keeps its own lattice. The main method is r²SCAN, whose lattice and moments any further method takes, with no such search. Spin–orbit coupling is left out unless it's named. The linearised Boltzmann equation was solved with harmonic phonons and their couplings from density-functional perturbation theory. It leaves out thermal expansion, anharmonicity, defects, and scattering by other electrons or by spins. A mean resistivity is that of the mean conductivity. A mean free path is the Fermi surface's ρλ over the resistivity, unless it's weighted by the current.", "lab_check": "This method missed its lab check. At room temperature the main method differed from the measured phonon-limited resistivities of 10 compounds by a factor of 1.6 on average (7 too low). Studies of one compound can differ by 70%. It differed from 16 less certain values, most of which include defects' resistance, by a factor of 1.9 on average (15 too low).", "conventional_cell_by_method": {"r²SCAN": {"a_A": 5.9951}, "PBEsol": {"a_A": 5.9811}, "RPBE": {"a_A": 6.0778}}, "primitive_cell_in_r²SCAN": {"vectors_A": [[0.0, 2.9975, 2.9975], [2.9975, 0.0, 2.9975], [2.9975, 2.9975, 0.0]], "fractional_sites": [["Li", 0.0, 0.0, 0.0], ["Rh", 0.5, 0.5, 0.5], ["Al", 0.25, 0.25, 0.25], ["Al", 0.75, 0.75, 0.75]]}, "by_method": {"r²SCAN": {"resistivity_uohm_cm": {"295 K": 8.56, "373 K": 11.2, "673 K": 20.9}, "at_295_K": {"mean_free_path_nm": 9.77, "current_weighted_mean_free_path_nm": 10.6}, "on_the_0_K_Fermi_surface": {"electron_phonon_coupling": 0.409, "transport_coupling": 0.428, "log_mean_phonon_meV": 19.9, "squared_plasma_energy_eV2": 54.0}}, "PBEsol": {"resistivity_uohm_cm": {"295 K": 8.3, "373 K": 10.8, "673 K": 20.3}, "at_295_K": {"mean_free_path_nm": 10.0, "current_weighted_mean_free_path_nm": 10.9}, "on_the_0_K_Fermi_surface": {"electron_phonon_coupling": 0.381, "transport_coupling": 0.397, "log_mean_phonon_meV": 19.9, "squared_plasma_energy_eV2": 51.7}}, "RPBE": {"resistivity_uohm_cm": {"295 K": 9.25, "373 K": 12.0, "673 K": 22.4}, "at_295_K": {"mean_free_path_nm": 9.28, "current_weighted_mean_free_path_nm": 10.0}, "on_the_0_K_Fermi_surface": {"electron_phonon_coupling": 0.403, "transport_coupling": 0.418, "log_mean_phonon_meV": 18.7, "squared_plasma_energy_eV2": 49.3}}, "r²SCAN with spin–orbit coupling": {"resistivity_uohm_cm": {"295 K": 8.7, "373 K": 11.4, "673 K": 21.2}, "at_295_K": {"mean_free_path_nm": 9.68, "current_weighted_mean_free_path_nm": 10.5}, "on_the_0_K_Fermi_surface": {"electron_phonon_coupling": 0.41, "transport_coupling": 0.429, "log_mean_phonon_meV": 19.9, "squared_plasma_energy_eV2": 53.2}}}, "mean_resistivity_at_295_K": {"range_across_methods_as_percent_of_their_mean": 11.0, "over_copper's_in_the_same_functional": {"r²SCAN": 5.16, "PBEsol": 5.12, "RPBE": 4.96, "r²SCAN with spin–orbit coupling": 5.25}}, "convergence_in_r²SCAN_at_295_K": {"meshes": {"electrons": [16, 16, 16], "phonons": [4, 4, 4], "scattering": [16, 16, 16]}, "compared_with": {"electrons": [24, 24, 24], "phonons": [6, 6, 6], "scattering": [24, 24, 24]}, "largest_change_of_the_resistivity_along_an_axis_percent": 0.1}, "run_times": ["r²SCAN relaxation of the crystal, with a search for lower electronic states, in the DFT code (4 atoms): 16 s on 32 vCPUs (AMD EPYC).", "PBEsol relaxation of the crystal, with a search for lower electronic states, in the DFT code (4 atoms): 11 s on 32 vCPUs (AMD EPYC).", "RPBE relaxation of the crystal, with a search for lower electronic states, in the DFT code (4 atoms): 14 s on 32 vCPUs (AMD EPYC).", "r²SCAN phonons and phonon-limited resistivity, in the DFT code, 3 runs (4 atoms): 155 to 482 s each on 32 vCPUs (AMD EPYC, Intel Xeon).", "PBEsol phonons and phonon-limited resistivity, in the DFT code, 2 runs (4 atoms): 108 to 228 s each on 32 vCPUs (AMD EPYC, AMD EPYC 9755).", "RPBE phonons and phonon-limited resistivity, in the DFT code, 2 runs (4 atoms): 145 to 273 s each on 32 vCPUs (AMD EPYC 9755, Intel Xeon).", "r²SCAN with spin–orbit coupling phonons and phonon-limited resistivity, in the DFT code, 2 runs (4 atoms): 1,249 to 1,725 s each on 32 vCPUs (AMD EPYC 9755, Intel Xeon)."]}